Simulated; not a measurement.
{"formula": "LaGeN2", "space_group": "C2/c", "property": "orbital make-up of the electronic states", "method": {"name": "r²SCAN, with Löwdin's projections of the states", "program": "our DFT code", "known_error": "In our tests on 61 crystals, our DFT code and VASP agreed within 0.05 eV on a centre and 1 point on a share nine times in ten, but another choice of orbitals often changes a share by 10 to 60% of itself, and typically moves a centre by 0.1 eV, or by 0.3 for an early metal's d and 0.7 for a metal's p."}, "notes": ["Our DFT code projects the states on free atoms' orbitals, made orthogonal by Löwdin's method, and our own script averages over energy, so counts and shares are approximate.", "A shell's centre is the mean energy of the middle 80% of its filled states, over all its element's atoms, and its marks are the means around their 10% and 90% points. Its count includes its share of the bonds, so a formally empty shell has one too.", "What a shell has below the lowest energy that is counted, as in the 2s bands of N, O and F, is left out, so its count can be short.", "Energies are from the valence-band top, and states are counted down to −12 eV, or −17 for Ge 4s. A shell may have gaps between its marks, so its centre is a mean and needn't be a level. Weight in a distant band can pull a mark far out, and the centre too.", "The shares of the highest filled and the lowest empty state are means over any states that are degenerate with them. Those within 0.3 eV can differ, since a flatter band nearby can outweigh that state.", "The rest of the states lies in shells that aren't named, such as most elements' outer s, or in no orbital, as between the atoms. Most metals' empty p shells aren't projected on, so their neighbours' counts and shares take in part of that weight.", "The d shell of La is wide enough to take in part of the neighbours' states, so its weight in the filled states can be too high.", "The f shell of La is empty in the free atom, so its count is mixed in from other states, and its weight in the filled states depends much on the projection.", "r²SCAN puts the empty f levels of La too low, so their share of the lowest empty states can be too high.", "The remaining notes are on the crystal's structure and ground state.", "The gap in r²SCAN is typically 20 to 30% too narrow, by our tests."], "caution": "The crystal's structure or ground state is in some doubt; see the notes after the results.", "structure": {"cell": {"a": 13.992, "b": 6.973, "c": 12.274, "beta": 121.07}, "sites": [["La", "8f", 0.1391, 0.0663, 0.4662], ["La", "8f", 0.1464, 0.3971, 0.1579], ["Ge", "8f", 0.0924, 0.1504, 0.6988], ["Ge", "8f", 0.1009, 0.4487, 0.8853], ["N", "4e", 0, 0.3964, 0.25], ["N", "4e", 0, 0.9668, 0.25], ["N", "8f", 0.0218, 0.2956, 0.9399], ["N", "8f", 0.1917, 0.333, 0.832], ["N", "8f", 0.1909, 0.403, 0.5287]], "relaxed_in": "r²SCAN", "starting_structure": "a calculated one from the Alexandria database"}, "values": {"filled_shells": {"La 5d": {"electrons_per_atom": 1.4, "centre_eV": -2.66, "lower_mark_eV": -5.5, "upper_mark_eV": -0.9}, "La 4f": {"electrons_per_atom": 0.2, "centre_eV": -1.8, "lower_mark_eV": -4.6, "upper_mark_eV": -0.5}, "Ge 4s": {"electrons_per_atom": 1.0, "centre_eV": -8.27, "lower_mark_eV": -14.9, "upper_mark_eV": -2.4}, "Ge 4p": {"electrons_per_atom": 1.4, "centre_eV": -3.46, "lower_mark_eV": -5.8, "upper_mark_eV": -0.7}, "N 2p": {"electrons_per_atom": 4.1, "centre_eV": -2.59, "lower_mark_eV": -5.8, "upper_mark_eV": -0.9}}, "shares_within_0.3_eV_of_the_valence_band_top_percent": {"N 2p": 54, "Ge 4p": 21, "La 5d": 10, "Ge 4s": 7, "La 4f": 4, "the rest": 5}, "shares_within_0.3_eV_of_the_conduction_band_bottom_percent": {"La 5d": 51, "Ge 4p": 16, "La 4f": 10, "N 2p": 6, "Ge 4s": 3, "the rest": 14}, "shares_of_the_highest_filled_state_percent": {"N 2p": 44, "Ge 4p": 28, "Ge 4s": 10, "La 5d": 8, "La 4f": 4, "the rest": 6}, "shares_of_the_lowest_empty_state_percent": {"La 5d": 55, "Ge 4p": 15, "La 4f": 7, "Ge 4s": 4, "N 2p": 3, "the rest": 15}}, "ground_state": {"method": "r²SCAN", "program": "our DFT code", "energy_above_hull_meV_per_atom": 64, "magnetic_order": "none"}, "notes_on_the_results": {"notes": ["The remaining notes are on the crystal's structure and ground state.", "The crystal's relaxation moved far from the starting structure."]}, "run_times": {"this_property": ["Our DFT code, r²SCAN single point with density of states (32 atoms, 5×5×5 k-mesh, 10×10×10 k-mesh for the density of states): 9.9 min on 16 vCPUs (Intel Xeon)."]}}